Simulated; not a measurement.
{"formula": "K2Na2HgAs2", "space_group": "R-3m", "property": "Bader charges", "method": {"name": "r²SCAN+rVV10, with Bader's analysis of the density", "program": "our DFT code", "known_error": "In our tests on over 100 crystals, our DFT code's and VASP's mean charges of an element differed by 0.01 e in the median, and by about 0.3 e at most, in perchlorates, where our DFT code's match a calculation with all the electrons."}, "notes": ["A Bader charge is not an oxidation state: in a salt it's usually smaller, and in an alloy it also counts how the atoms share the space.", "Our own script averages the atoms' charges, and gives any maximum of the density on a bond between two like atoms of a non-metal or metalloid to those atoms.", "The values leave out spin–orbit coupling.", "The remaining notes are on the crystal's structure and ground state.", "Without spin–orbit coupling, a narrow gap in r²SCAN+rVV10 of a compound of Sb, Te, Hg or Tl can be too wide as well as too narrow."], "structure": {"cell": {"a": 5.29, "c": 28.356}, "sites": [["K", "6c", 0, 0, 0.2053], ["Na", "6c", 0, 0, 0.3926], ["Hg", "3a", 0, 0, 0], ["As", "6c", 0, 0, 0.0871]], "relaxed_in": "r²SCAN+rVV10", "starting_structure": "a calculated one from the Open Quantum Materials Database"}, "values": {"mean_charges_e": {"K": 0.74, "Na": 0.81, "Hg": -0.37, "As": -1.36}, "mean_basin_volumes_Å3": {"K": 24.5, "Na": 12.8, "Hg": 48.0, "As": 52.4}}, "ground_state": {"method": "r²SCAN+rVV10", "program": "our DFT code", "energy_above_hull_meV_per_atom": 28, "magnetic_order": "none"}, "run_times": {"this_property": ["Our DFT code, r²SCAN+rVV10 single point with Bader charges (7 atoms, 196 k-points): 24 s on 4 vCPUs (Intel Xeon)."]}}